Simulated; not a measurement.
{"formula": "BaSrIn2Sn2", "space_group": "P6_3/mmc", "property": "Bader charges", "method": {"name": "r²SCAN, with Bader's analysis of the density", "program": "our DFT code", "known_error": "In our tests on over 100 crystals, our DFT code's and VASP's mean charges of an element differed by 0.01 e in the median, and by about 0.3 e at most, in perchlorates, where our DFT code's match a calculation with all the electrons."}, "notes": ["A Bader charge is not an oxidation state: in a salt it's usually smaller, and in an alloy it also counts how the atoms share the space.", "Our own script averages the atoms' charges, and gives any maximum of the density on a bond between two like atoms of a non-metal or metalloid to those atoms.", "Electrons between the atoms, as in an electride, count as an atom's unless the density has a maximum there.", "The values leave out spin–orbit coupling."], "values": {"mean_charges_e": {"Ba": 1.28, "Sr": 1.33, "In": -0.39, "Sn": -0.92}, "mean_basin_volumes_Å3": {"Ba": 31.0, "Sr": 20.6, "In": 31.7, "Sn": 41.8}}, "structure": {"cell": {"a": 4.868, "c": 19.354}, "sites": [["Ba", "2a", 0, 0, 0], ["Sr", "2b", 0, 0, 0.25], ["In", "4f", "1/3", "2/3", 0.1621], ["Sn", "4f", "1/3", "2/3", 0.6158]], "relaxed_in": "r²SCAN", "starting_structure": "a calculated one from the Open Quantum Materials Database"}, "ground_state": {"method": "r²SCAN", "program": "our DFT code", "energy_above_hull_meV_per_atom": 0, "magnetic_order": "none"}, "run_times": {"this_property": ["Our DFT code, r²SCAN single point with Bader charges (12 atoms, 300 k-points): 27 s on 4 vCPUs (AMD EPYC)."]}}